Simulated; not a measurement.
{"formula": "La4N", "space_group": "Pm-3m", "property": "magnetic moments under pressure", "method": {"name": "r²SCAN+rVV10, from cells of slightly less and more volume with the shape and atoms relaxed, at 0 K", "program": "dft", "known_error": "In our tests of r²SCAN on three strongly magnetic metals, the net moment's fall with pressure was within 12% of the measured one in two of them, but three times too small in YFe₂, and in 29 crystals whose d ln m/d ln V was 1 or more, another meta-GGA found no magnetic order in half, and typically differed by a factor of two in the rest."}, "caution": "The crystal's structure or ground state is in some doubt; see the notes after the results.", "values": {"log_moment_slope_with_log_volume": 7.0, "hydrostatic_bulk_modulus_GPa": 45.7}, "structure": {"cell": {"a": 5.221}, "sites": [["La", "1a", 0, 0, 0], ["La", "3c", 0, 0.5, 0.5], ["N", "1b", 0.5, 0.5, 0.5]], "relaxed_in": "r²SCAN+rVV10", "starting_structure": "a calculated one from the Alexandria database"}, "ground_state": {"method": "r²SCAN+rVV10", "program": "dft", "energy_above_hull_meV_per_atom": 79, "magnetic_order": "antiferromagnetic", "kind_of_order_is_decided_in_this_method": false}, "notes_on_the_results": {"notes": ["With 2% less and more volume (steps of 0.02 in ln V), and the shape and atoms relaxed, in the same magnetic order, the pressure changes by +0.94 and −0.89 GPa, which is a bulk modulus of 45.7 GPa.", "The integral of the spin density's size, which is 0.28 μB per atom, changes by −16.08% when squeezed and by +11.92% when stretched, so d ln m/d ln V is 7.00.", "The remaining notes are on the crystal's structure and ground state.", "The magnetic order is undecided, since the lowest states are too close to rank with confidence. DFT often gives a metal weak moments that the real one lacks, so this one's may not be real.", "In its magnetic order, a distortion shifts atoms by up to 0.02 Å, which is averaged out in the structure that is given."]}, "run_times": {"this_property": ["r²SCAN+rVV10 relaxation in a fixed cell, 5 runs (20 atoms, 196 k-points, spin-polarised): from 72 s (1 step) to 3.8 min (4 steps) on 16 vCPUs (Intel Xeon), summing to 11 min."]}}